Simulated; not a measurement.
{"what": "The least recoil energy that knocks Cu off a surface, as in sputtering and in the ion step of plasma atomic layer etching", "surface": "bare Cu(111), then modified (added Br: 9 in the cell, or 13.7 per nm²)", "kick": "It's given to the Cu atom, along the outward normal.", "series": "Other records change the material, its ending, the modifier, its coverage, the kicked atoms or the angle.", "method": "Born–Oppenheimer molecular dynamics in plane-wave PAW DFT, with r²SCAN in VASP, a cutoff of 400 eV and no dipole correction. It has a shifted 2×2 mesh, Gaussian smearing of 0.2 eV, whose free energy it follows, and the PAW files Br and Cu.", "search": "The kicked atoms are given one common velocity, and the rest start still, at 0 K. Velocity Verlet moves them on VASP's forces, with no thermostat and a time step that keeps each move under about 0.1 Å. As bonds stretch, the electrons are solved again from spin-polarised starts, and a lower state is taken. A trial near the threshold then goes back to about where that state became the lower. The energy that it still gains is added to the outward motion of the kicked atoms and their ligands. A trial ends once the leading atom has turned back, or has come clear, with whatever it carries, by 2.5 Å more than the covalent radii's sum and at least 4 Å, or by 0.8 Å less once it's over the whole slab and pulled by under 0.2 eV/Å. One that does neither in 1.6 ps or 700 steps, or that nears the slab's next image, counts as not leaving. One that is clear counts as leaving if it has energy to spare. That is its kinetic energy along the normal, less the binding that remains and the numerical drift of the total energy, of which a hot molecule, or one with atoms that weren't kicked, is charged only its rise's share. The binding comes from the slab and the fragment calculated apart, each neutral and as it stands. Kicks are tried until one that takes it off and one that doesn't lie within 6%. That assumes that a stronger kick never does less, which can fail where the atom runs into others or can take them with it.", "limits": "This is one site and one direction, and counts only the first flight. What leaves is taken to be neutral, and the electrons stay in their lowest state that was found. Their total spin is free to change, which a real flight may be too quick for, and would then cost more. There are no vibrations, which would spread the threshold, and no spin–orbit coupling, which would lower it for a heavy open-shell atom. It isn't the ion energy at which sputtering begins, since an ion passes on only part of its energy, and that has to be turned outwards.", "check_against_measurements": "Three thresholds in r²SCAN were checked against electron-beam damage. A threshold's largest part is the energy to free an atom, which was checked by 24 elements' cohesive energies, without zero-point or spin–orbit terms. In r²SCAN those are a mean of 0.36 eV (6%) off, and the differences between elements 0.51 eV (25%), of which 94% have the right sign. The three thresholds meet the marks that were set beforehand, but those differences miss theirs, of 20%, so a comparison between elemental solids is rough. Cu's own cohesive energy is 3.86 eV, 10.7% over the measured one (Kittel, 2005). Its bonds to other elements weren't checked.", "slab": "Cu₆₀Br₉, over 66 Å². The slab was cut from the bulk crystal, with 5 atomic layers. The lowest 2 are held at the bulk's places. The modified layer is the lowest, in r²SCAN+rVV10 in our DFT code, of those that learned potentials proposed after 9,003 trial structures. A plasma leaves a layer that is less ordered, and often thicker. Its lattice is r²SCAN+rVV10's, from our DFT code. Its free atoms were relaxed in r²SCAN in VASP, to a largest force of 0.04 eV/Å.", "threshold_in_r²SCAN": {"no_threshold": "The search was stopped before any trial had given a result, for want of computing time."}, "the_kicked_atoms": {"about": "In r²SCAN, before the kick. Bonds are judged by distance, up to 1.25 times the covalent radii's sum, but none is counted between a compound's cations, and only one for an H on a non-metal. Bader's charges scatter by about 0.1 e between like atoms.", "kicked_mass_Da": 63.5, "depth_of_the_Cu_under_the_highest_atom_Å": 1.39, "bonds_to_the_rest_Å": {"Cu–Br": [2.33, 2.35, 2.54, 2.61]}, "in_the_way": "Going straight, a kicked Cu would pass 2.04 Å from Br 66. They're 2.34 Å apart at rest, and their covalent radii sum to 2.52. So it probably has to squeeze past, and the threshold may not be a measure of its bonds alone.", "Bader_charges_e": {"the_kicked_Cu": 0.61, "mean_of_the_atoms_that_hold_it": {"Br": -0.44}}, "the_slab's_moment_μB": 0.26}, "frozen_removal_energy": {"about": "The energy to take the kicked atoms far away with every atom frozen, theirs and the slab's, as single points on the r²SCAN structure. The slab and the free atoms are each neutral, and each the lowest that a few starting spins led to. The other methods start from r²SCAN's electronic states, and only rVV10 has long-range dispersion. Nothing relaxes, so it's more than a desorption energy.", "eV": {"r²SCAN": 4.88, "r²SCAN+rVV10": 5.07, "PBEsol": 5.02, "RPBE": 3.74}, "the_methods": "agree that it costs energy", "spread_eV": 1.33, "spread_%_of_r²SCAN's": 27.3, "moments_in_r²SCAN_μB": {"free Cu": 1, "the slab that is left": 1.6}, "note": "The slab that is left has 1.3 μB in PBEsol and 1.5 μB in RPBE."}, "tests_of_the_method": {"The frozen removal energy in r²SCAN on a shifted 4×4 mesh": {"eV": 4.94, "difference_eV": 0.06, "difference_%": 1.3}}, "structure": {"about": "In Å, with atoms counted from 0.", "cell": [[8.721, 0.0, 0.0], [-4.36, 7.553, 0.0], [0.0, 0.0, 27.3]], "symbols": ["Cu", "Cu", "Cu", "Cu", "Cu", "Cu", "Cu", "Cu", "Cu", "Cu", "Cu", "Cu", "Cu", "Cu", "Cu", "Cu", "Cu", "Cu", "Cu", "Cu", "Cu", "Cu", "Cu", "Cu", "Cu", "Cu", "Cu", "Cu", "Cu", "Cu", "Cu", "Cu", "Cu", "Cu", "Cu", "Cu", "Cu", "Cu", "Cu", "Cu", "Cu", "Cu", "Cu", "Cu", "Cu", "Cu", "Cu", "Cu", "Cu", "Cu", "Cu", "Cu", "Cu", "Cu", "Cu", "Cu", "Cu", "Cu", "Cu", "Cu", "Br", "Br", "Br", "Br", "Br", "Br", "Br", "Br", "Br"], "positions": [[-1.454, 2.518, 2.0], [-1.454, 5.035, 2.0], [-3.634, 6.294, 2.0], [0.727, 1.259, 2.0], [0.727, 3.776, 2.0], [2.907, 0.0, 2.0], [2.907, 2.518, 2.0], [2.907, 5.035, 2.0], [0.727, 6.294, 2.0], [5.087, 1.259, 2.0], [5.087, 3.776, 2.0], [7.267, 0.0, 2.0], [-0.727, 1.259, 4.056], [-0.727, 3.776, 4.056], [-2.907, 5.035, 4.056], [1.454, 0.0, 4.056], [1.454, 2.518, 4.056], [-0.727, 6.294, 4.056], [3.634, 1.259, 4.056], [3.634, 3.776, 4.056], [1.454, 5.035, 4.056], [5.814, 0.0, 4.056], [5.814, 2.518, 4.056], [3.634, 6.294, 4.056], [-0.001, -0.002, 6.122], [-0.002, 2.515, 6.132], [-2.182, 3.772, 6.134], [-2.186, 6.294, 6.14], [2.177, 1.254, 6.116], [-0.001, 5.035, 6.126], [4.362, -0.003, 6.133], [4.364, 2.516, 6.128], [2.184, 3.771, 6.133], [2.177, 6.293, 6.139], [6.536, 1.253, 6.12], [4.358, 5.034, 6.113], [-3.641, 6.289, 8.203], [0.72, 1.256, 8.207], [-1.466, 2.506, 8.171], [-1.471, 5.028, 8.175], [2.907, -0.002, 8.197], [0.736, 3.756, 8.159], [0.727, 6.296, 8.182], [5.081, 1.243, 8.218], [2.902, 2.512, 8.186], [2.912, 5.029, 8.195], [7.268, -0.005, 8.196], [5.083, 3.777, 8.213], [-2.896, 5.022, 10.246], [1.431, 0.066, 10.227], [-0.748, 1.267, 10.231], [-1.678, 0.706, 14.044], [-3.787, 5.866, 15.233], [1.402, 2.574, 10.235], [-3.685, 3.394, 15.271], [5.769, -0.044, 10.242], [3.617, 1.259, 10.229], [3.663, 3.797, 10.231], [3.639, 6.286, 10.245], [5.813, 2.503, 10.238], [-1.46, 2.533, 12.187], [1.72, -1.189, 12.198], [-1.741, 4.705, 15.432], [-3.757, 1.085, 15.064], [2.868, 2.613, 12.187], [2.269, 6.493, 12.268], [-4.0, 8.182, 15.181], [0.018, 4.923, 10.263], [-5.738, 4.537, 15.419]], "held_atoms": [0, 1, 2, 3, 4, 5, 6, 7, 8, 9, 10, 11, 12, 13, 14, 15, 16, 17, 18, 19, 20, 21, 22, 23], "kicked_atoms": [51], "direction_of_the_kick": [0, 0, 1]}, "run_times": ["r²SCAN relaxation in VASP, 2 runs (69 atoms): 2,027 to 3,870 s each on 32 vCPUs (AMD EPYC).", "single point in VASP (r²SCAN), 4 runs (68 to 69 atoms): 617 to 3,614 s each on 32 vCPUs (AMD EPYC, Intel Xeon).", "single points of a free atom or molecule in VASP, in several spin states (r²SCAN) (1 atoms): 79 s on 16 vCPUs (AMD EPYC).", "single points in VASP (r²SCAN, r²SCAN+rVV10, PBEsol, RPBE), 2 runs (68 to 69 atoms): 979 to 1,937 s each on 32 vCPUs (AMD EPYC).", "single points of a free atom or molecule in VASP, in several spin states (r²SCAN, r²SCAN+rVV10, PBEsol, RPBE) (1 atoms): 105 s on 16 vCPUs (AMD EPYC).", "r²SCAN single point in VASP, with Bader's charges by critic2 (69 atoms): 1,331 s on 32 vCPUs (Intel Xeon)."]}